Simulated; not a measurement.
{"formula": "CaYPt2", "space_group": "Amm2", "property": "Bader charges", "method": {"name": "r²SCAN, with Bader's analysis of the density", "program": "our DFT code", "known_error": "In our tests on over 100 crystals, our DFT code's and VASP's mean charges of an element differed by 0.01 e in the median, and by about 0.3 e at most, in perchlorates, where our DFT code's match a calculation with all the electrons."}, "notes": ["Sites are numbered by element in the order of the structure's list, and are given only where an element's atoms differ by 0.05 e or more.", "A Bader charge is not an oxidation state: in a salt it's usually smaller, and in an alloy it also counts how the atoms share the space.", "Our own script averages the atoms' charges, and gives any maximum of the density on a bond between two like atoms of a non-metal or metalloid to those atoms.", "Electrons between the atoms, as in an electride, count as an atom's unless the density has a maximum there.", "The values leave out spin–orbit coupling."], "caution": "The crystal's structure or ground state is in some doubt; see the notes after the results.", "structure": {"cell": {"a": 4.361, "b": 3.857, "c": 10.636}, "sites": [["Ca", "2a", 0, 0, 0], ["Y", "2b", 0.5, 0, 0.2817], ["Pt", "2a", 0, 0, 0.7249], ["Pt", "2b", 0.5, 0, 0.5605]], "relaxed_in": "r²SCAN", "starting_structure": "a calculated one from the Alexandria database"}, "values": {"mean_charges_e": {"Ca": 1.38, "Y": 1.77, "Pt": -1.57}, "charges_of_unlike_sites_e": {"Pt1": -1.61, "Pt2": -1.53}, "mean_basin_volumes_Å3": {"Ca": 13.0, "Y": 15.7, "Pt": 30.4}}, "ground_state": {"method": "r²SCAN", "program": "our DFT code", "energy_above_hull_meV_per_atom": 20, "magnetic_order": "none"}, "notes_on_the_results": {"notes": ["The remaining notes are on the crystal's structure and ground state.", "The crystal lies 20 meV per atom above another structure of this formula, one built by analogy with a form of LuYPt₂, in space group Pmn2_1."]}, "run_times": {"this_property": ["Our DFT code, r²SCAN single point with Bader charges (4 atoms, 2,352 k-points): 60 s on 4 vCPUs (Intel Xeon)."]}}